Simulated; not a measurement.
{"formula": "Cs2O2", "space_group": "Immm", "property": "dielectric response", "method": {"name": "r²SCAN perturbation theory for the field, and r²SCAN+rVV10 finite displacements for the vibrations, at 0 K", "program": "dft", "known_error": "In our tests against measurements, in r²SCAN, electronic permittivities of main-group and closed-shell compounds were typically 4% too high (65 crystals), and static ones under 20 were 4% off (85, mostly measured at room temperature)."}, "notes": ["The indices and the reflectance, at normal incidence, hold well below the gap and above the vibrations, and the polarisability is by Clausius and Mossotti's relation. A single permittivity is a mean over directions, and the single index and the reflectance follow from the mean electronic permittivity. The principal indices are listed lowest first, and the birefringence is their spread.", "Tensors have x along a and y in the plane of a and b, and a Born tensor is that of the atom at its site's listed position, with a row for each direction of the field.", "The listed frequencies are harmonic, at Γ and transverse, with each degenerate set given once. Stability away from Γ wasn't calculated.", "The remaining notes are on the crystal's structure and ground state.", "The gap in r²SCAN+rVV10 is typically 20 to 30% too narrow, by our tests."], "structure": {"cell": {"a": 4.258, "b": 6.384, "c": 7.483}, "sites": [["Cs", "4i", 0, 0, 0.2517], ["O", "4g", 0, 0.383, 0]], "relaxed_in": "r²SCAN+rVV10", "starting_structure": "a measured one from the Crystallography Open Database"}, "values": {"static_permittivity": 6.93, "electronic_permittivity": 3.02, "ionic_permittivity": 3.91, "refractive_index": 1.74, "principal_refractive_indices": [1.73, 1.731, 1.755], "birefringence": 0.024, "reflectance_below_the_gap": 0.073, "electronic_polarisability_Å3_per_formula_unit": 9.78, "static_permittivity_tensor": [[6.71, 0, 0], [0, 7.36, 0], [0, 0, 6.72]], "electronic_permittivity_tensor": [[2.99, 0, 0], [0, 3.08, 0], [0, 0, 3.0]], "born_charges_e": [{"site": "Cs", "mean": 1.35, "tensor": [[1.42, 0, 0], [0, 1.26, 0], [0, 0, 1.36]]}, {"site": "O", "mean": -1.35, "tensor": [[-1.42, 0, 0], [0, -1.26, 0], [0, 0, -1.36]]}], "infrared_active_frequencies_cm-1": [158, 184, 192], "permittivity_that_each_adds": [1.43, 1.24, 1.24], "other_optical_frequencies_cm-1": [73, 88, 102, 180, 273, 828], "highest_polar_longitudinal_frequency_cm-1": 287}, "measured": ["The measured highest Raman-active phonon that isn't an LO mode is 742 cm⁻¹, by Raman scattering (Livneh et al., Journal of Raman Spectroscopy, 2002).", "A measured frequency includes anharmonicity, which a harmonic one leaves out, and a mode that the measurement doesn't see can lie higher."], "ground_state": {"method": "r²SCAN+rVV10", "program": "dft", "energy_above_hull_meV_per_atom": 0, "magnetic_order": "none"}, "notes_on_the_results": {"notes": ["Of the 3.91 that the ions add to the mean permittivity, 1.43 comes from the vibration at 158 cm⁻¹ (kinetic energy 89% O and 11% Cs), 1.24 from that at 184 cm⁻¹ (89% O and 11% Cs) and 1.24 from that at 192 cm⁻¹ (89% O and 11% Cs). The polar vibrations' mean frequency, weighted by what each adds and taken over inverse squares, is 175 cm⁻¹.", "The lowest optical vibration's kinetic energy is 100% Cs, and the highest one's 100% O.", "The structure's symmetry forbids piezoelectricity."]}, "run_times": {"this_property": ["r²SCAN+rVV10 finite-difference Γ-point phonons with their ground state (4 atoms, 160 k-points): 12 s on 16 vCPUs (AMD EPYC).", "r²SCAN DFPT permittivity and Born charges with their ground state (4 atoms, 160 k-points, further k-points of its own for the field's response): 12 s on 4 vCPUs (AMD EPYC).", "Together these used 4.0 vCPU-minutes."]}}